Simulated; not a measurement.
{"formula": "C2H14N2O16P4Sc2", "space_group": "P2/c", "property": "orbital make-up of the electronic states", "method": {"name": "r²SCAN+rVV10, with Löwdin's projections of the states", "program": "our DFT code", "known_error": "In our tests on 61 crystals, our DFT code and VASP agreed within 0.05 eV on a centre and 1 point on a share nine times in ten, but another choice of orbitals often changes a share by 10 to 60% of itself, and typically moves a centre by 0.1 eV, or by 0.3 for an early metal's d and 0.7 for a metal's p."}, "notes": ["Our DFT code projects the states on free atoms' orbitals, made orthogonal by Löwdin's method, and our own script averages over energy, so counts and shares are approximate.", "A shell's centre is the mean energy of the middle 80% of its filled states, over all its element's atoms, and its marks are the means around their 10% and 90% points. Its count includes its share of the bonds, so a formally empty shell has one too.", "What a shell has below the lowest energy that is counted, as in the 2s bands of N, O and F, is left out, so its count can be short.", "Energies are from the valence-band top, and states are counted down to −12 eV. A shell may have gaps between its marks, so its centre is a mean and needn't be a level. Weight in a distant band can pull a mark far out, and the centre too.", "The shares of the highest filled and the lowest empty state are means over any states that are degenerate with them. Those within 0.3 eV can differ, since a flatter band nearby can outweigh that state.", "The rest of the states lies in shells that aren't named, such as most elements' outer s, or in no orbital, as between the atoms. Most metals' empty p shells aren't projected on, so their neighbours' counts and shares take in part of that weight.", "The d shell of Sc is wide enough to take in part of the neighbours' states, so its weight in the filled states can be too high.", "The remaining notes are on the crystal's structure and ground state.", "The gap in r²SCAN+rVV10 is typically 20 to 30% too narrow, by our tests."], "values": {"filled_shells": {"N 2p": {"electrons_per_atom": 3.9, "centre_eV": -6.87, "lower_mark_eV": -8.8, "upper_mark_eV": -3.6}, "H 1s": {"electrons_per_atom": 0.5, "centre_eV": -6.19, "lower_mark_eV": -9.2, "upper_mark_eV": -3.1}, "Sc 3d": {"electrons_per_atom": 1.1, "centre_eV": -3.24, "lower_mark_eV": -6.2, "upper_mark_eV": -0.8}, "C 2p": {"electrons_per_atom": 2.9, "centre_eV": -4.76, "lower_mark_eV": -8.3, "upper_mark_eV": -2.7}, "P 3p": {"electrons_per_atom": 1.1, "centre_eV": -4.89, "lower_mark_eV": -7.3, "upper_mark_eV": -2.5}, "O 2p": {"electrons_per_atom": 5.0, "centre_eV": -2.65, "lower_mark_eV": -6.5, "upper_mark_eV": -0.5}}, "shares_within_0.3_eV_of_the_valence_band_top_percent": {"O 2p": 97, "Sc 3d": 1, "the rest": 1}, "shares_within_0.3_eV_of_the_conduction_band_bottom_percent": {"Sc 3d": 88, "O 2p": 6, "P 3p": 2, "H 1s": 1, "the rest": 3}, "shares_of_the_highest_filled_state_percent": {"O 2p": 98, "N 2p": 1, "the rest": 1}, "shares_of_the_lowest_empty_state_percent": {"Sc 3d": 85, "P 3p": 5, "O 2p": 3, "H 1s": 1, "the rest": 5}}, "structure": {"cell": {"a": 9.35, "b": 9.072, "c": 9.912, "beta": 119.68}, "sites": [["N", "4g", 0.1375, 0.2056, 0.1946], ["H", "4g", 0.0578, 0.0132, 0.6694], ["H", "4g", 0.1024, 0.1165, 0.4268], ["H", "4g", 0.1193, 0.2359, 0.0868], ["H", "4g", 0.1371, 0.2997, 0.254], ["H", "4g", 0.2527, 0.1594, 0.2524], ["H", "4g", 0.3952, 0.4098, 0.1316], ["H", "4g", 0.4629, 0.2918, 0.4934], ["Sc", "2e", 0, 0.6185, 0.25], ["Sc", "2f", 0.5, 0.8924, 0.25], ["C", "4g", 0.0125, 0.0943, 0.18], ["P", "4g", 0.234, 0.3994, 0.5633], ["P", "4g", 0.3286, 0.1556, 0.9748], ["O", "4g", 0.1167, 0.3523, 0.6189], ["O", "4g", 0.1447, 0.4405, 0.3905], ["O", "4g", 0.1641, 0.2342, 0.9112], ["O", "4g", 0.3247, 0.4608, 0.1645], ["O", "4g", 0.3433, 0.048, 0.0979], ["O", "4g", 0.3521, 0.0854, 0.8484], ["O", "4g", 0.3614, 0.2792, 0.5891], ["O", "4g", 0.4719, 0.2756, 0.0605]], "relaxed_in": "r²SCAN+rVV10", "starting_structure": "a measured one from the Crystallography Open Database"}, "ground_state": {"method": "r²SCAN+rVV10", "program": "our DFT code", "energy_above_hull_meV_per_atom": 28, "magnetic_order": "none"}, "run_times": {"this_property": ["Our DFT code, r²SCAN+rVV10 single point with density of states (80 atoms, 3×3×3 k-mesh, 294-point k-mesh for the density of states): 2.8 min on 16 vCPUs (AMD EPYC)."]}}